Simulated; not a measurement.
{"formula": "CuAlS2", "space_group": "I-42d", "property": "point defect", "of": {"defect": "interstitial H"}, "method": {"name": "r²SCAN supercell at one k-point, searched from several starting structures in PBEsol, corrected for its size, and set against HSE06's band edges", "program": "VASP 6.6.1, with our DFT code for the band edges and the permittivity, and pydefect 0.10.1 for the correction", "known_error": "Hydrogen's levels were 0.07 eV from measured ones on average in eight semiconductors, though in wide gaps it came out deep where a shallow state is also seen; formation energies were 0.5 eV off for Schottky and Frenkel pairs, nearly all in halides, and a like calculation of neutral oxygen vacancies was 0.8 eV off."}, "notes": ["Charges from +1 to −1 were calculated, in a supercell of 48 atoms whose images lie 9.9 Å apart. There, at one mean-value k-point, away from Γ, VASP relaxed eleven defect structures with PBEsol, and then, with r²SCAN, the best at each charge that the defect held. A relaxation stops, often at its first step in the second functional, once it is predicted to gain under 4 meV more in the first or 8 meV in the second, and that gain is counted. One that runs out of steps may have up to 50 meV left. The size correction (after Kumagai and Oba) uses a static permittivity of 7.8 to 8.1 by axis.", "H₂ is taken as no richer than at 1000 K and 1 bar, and all else is at 0 K. Steam and hydrogen's other gaseous compounds are counted only as solids at 0 K, so in a crystal that hydrogen reduces easily the true formation energy is higher.", "Only its likeliest places were calculated, so a lower one may have been missed. Only the nearest neighbours are listed, so longer bonds may be left out. HSE06 often makes so wide a gap too narrow, by a few tenths of an eV or, in the widest, by over 2 eV, so levels may lie further from one edge or both than is given, and one just inside the true gap may be missed. The edges' error also passes into the formation energies of charged states, and of those with a shallow or localised carrier.", "The remaining notes are on the crystal's structure and ground state.", "r²SCAN puts Cu's and Ag's filled d levels too high, so such a compound's gap is typically 0.6 to 1.1 eV too narrow, and can close."], "structure": {"cell": {"a": 5.294, "c": 10.478}, "sites": [["Cu", "4a", 0, 0, 0], ["Al", "4b", 0, 0, 0.5], ["S", "8d", 0.2568, 0.25, 0.125]], "relaxed_in": "r²SCAN", "starting_structure": "a measured one from the Crystallography Open Database"}, "values": {"host_band_gap_eV": 3.16, "stable_charges": [1, -1], "further_charges_may_be_stable": true, "transition_levels": [{"charges": "+1/-1", "above_valence_band_eV": 1.31, "below_conduction_band_eV": 1.85}], "formation_energy_with_fermi_level_at_valence_band_top_eV": {"+1": 0.83, "0": 2.2, "-1": 3.44}, "formation_energy_with_fermi_level_in_mid_gap_eV": 1.86, "growth_for_these_energies": {"favours_the_defect": "most", "chemical_potentials_from_elements_at_0_K_eV": {"H": -0.71}, "in_equilibrium_with": ["H₂ gas at 1000 K and 1 bar"]}, "capture_of_a_carrier": {"charge_before": 1, "captures": "electron", "zero_phonon_line_eV": 1.78, "relaxation_energy_eV": 1.67, "mean_phonon_energy_meV": null, "huang_rhys_factor": null, "classical_barrier_to_nonradiative_capture_eV": null, "emission_peak_if_radiative_eV": null, "emission_width_at_300_K_eV": null}}, "ground_state": {"method": "r²SCAN", "program": "our DFT code", "energy_above_hull_meV_per_atom": 0, "magnetic_order": "none"}, "notes_on_the_results": {"notes": ["Aligned by the mean electrostatic potential, HSE06's valence-band top lies 0.82 eV below r²SCAN's, and its conduction-band bottom 0.04 eV above r²SCAN's, whose gap is 2.29 eV with the supercell's settings. Unless it is said below, a deep level stays put while those edges move, so its depth changes by that edge's shift.", "The level (+1/−1) takes more than one electron at once, but there the charge 0 lies 0.07 eV higher, so near that a negative U isn't shown.", "At a charge of +1, it has 1 S at 1.40 Å, and one Cu atom has moved 0.7 Å away from it. At a charge of −1, it has 2 Al at 1.72 Å.", "At a charge of +1 the defect can capture an electron from the conduction-band bottom, which frees 1.78 eV. The atoms then rearrange, by 10.5 amu^½ Å in mass-weighted distance, and give 1.67 eV to phonons, so the emission peaks at 0.11 eV. Of that relaxation, 0.07 eV is the correction for the cell's size, mostly for the ions' polarisation beyond it. The motion and its forces are only those within the cell. An atom moves by 1.5 Å or more, so that distance is too long if a like site lies nearer. By the forces that set off that motion, the phonons' mean energy is 70 meV, and so the Huang–Rhys factor is 24. That makes the band 0.81 eV wide at half its height in the cold, and 0.86 eV at 300 K. The two states' parabolas cross 0.00 eV up, which is the classical barrier to capture without light. Any error in HSE06's gap passes into these energies. This capture is at the level (+1/0), 1.38 eV above the valence-band top and 1.78 eV below the conduction-band bottom. That isn't among the levels above, since the state at a charge of 0 misses being stable by 0.07 eV where it comes nearest. In that state, with one unpaired electron and 67% of the atoms' spin on two Cu and one H, it has 2 Cu at 1.71 to 1.75 Å. One pair of parabolas doesn't describe so long a move, so the phonons' energy, the Huang–Rhys factor and the barrier can't be trusted. By these energies so much of what the capture frees goes to phonons that it would hardly give light, so its peak and width are only for information. In our tests in GaN, this method's emission peaks were 0.15 to 0.9 eV too low."]}, "run_times": {"this_property": ["Our DFT code, r²SCAN single point (8 atoms, 75 k-points): 2 s on 4 vCPUs (AMD EPYC).", "Our DFT code, HSE06 single point with band energies (8 atoms, 75 k-points, bands at 2 k-points): 17 s on 16 vCPUs (AMD EPYC).", "Our DFT code, r²SCAN single point with band energies (8 atoms, 147 k-points, bands at 4 k-points): 3 s on 4 vCPUs (AMD EPYC).", "Our DFT code, r²SCAN DFPT Γ-point phonons, permittivity and Born charges with their ground state (8 atoms, 5×5×5 k-mesh, 6×6×6 k-mesh for the field's response in a reduced basis): 66 s on 16 vCPUs (AMD EPYC).", "pydefect, finite-size charge corrections, 16 runs: 2 s each on 4 vCPUs (Intel Xeon), summing to 32 s.", "Its runs, timed or not, include those on the perfect crystal, and any on an element, but not those behind its hull of competing phases."]}}